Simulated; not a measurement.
{"formula": "ReTeS", "space_group": "F-43m", "property": "Raman spectrum", "method": {"name": "harmonic modes at Γ, from force constants, Born charges and Raman tensors by perturbation theory in r²SCAN, with Placzek's formula for a powder's areas at 532 nm and 300 K, off resonance", "program": "The DFT code, with our own scripts for the modes, their symmetries and their areas", "known_error": "In our tests on 40 insulators, half of 110 measured Raman lines were met within 1.4%, and nine in ten within 7%."}, "notes": ["Strongest means of largest area. Widths aren't calculated, and a narrow line may stand taller.", "Only a few kinds of bond are examined in naming a mode's motion, so it may also stretch others.", "Polar modes are given at their transverse frequencies, with only the Raman area that is scattered within about 15 cm⁻¹ of those. Their longitudinal and oblique waves scatter at other frequencies, and are left out of the lines, the total and the shares.", "Stability away from Γ wasn't calculated.", "The values leave out spin–orbit coupling.", "The remaining notes are on the crystal's structure and ground state.", "With spin–orbit coupling a gap in r²SCAN is usually too narrow, so it needn't be nearer the real one than the gap without."], "caution": "Some of these results are doubtful; see the notes after them.", "values": {"lines_allowed_by_symmetry": 11, "strongest_line_cm-1": null, "strongest_line_percent_of_area": null, "strongest_line_efficiency_1e-9_per_cm_per_sr": null, "total_efficiency_1e-9_per_cm_per_sr": null, "lines": [{"frequency_cm-1": 126, "symmetry": "T2", "area_percent_of_strongest": null, "kinetic_energy_and_motion": "Te 87%"}, {"frequency_cm-1": 144, "symmetry": "E", "area_percent_of_strongest": null, "kinetic_energy_and_motion": "Te 98%; stretches Re–Te"}, {"frequency_cm-1": 160, "symmetry": "T2", "area_percent_of_strongest": null, "kinetic_energy_and_motion": "Te 63%, Re 31%; stretches Re–Te"}, {"frequency_cm-1": 166, "symmetry": "A1", "area_percent_of_strongest": null, "kinetic_energy_and_motion": "Te 99%"}, {"frequency_cm-1": 179, "symmetry": "E", "area_percent_of_strongest": null, "kinetic_energy_and_motion": "Re 78%, S 21%; bends Re₄S₄ groups"}, {"frequency_cm-1": 193, "symmetry": "T2", "area_percent_of_strongest": null, "kinetic_energy_and_motion": "Re 85%; bends Re₄S₄ groups"}, {"frequency_cm-1": 230, "symmetry": "A1", "area_percent_of_strongest": null, "kinetic_energy_and_motion": "Re 98%; bends Re₄S₄ groups"}, {"frequency_cm-1": 317, "symmetry": "T2", "area_percent_of_strongest": null, "kinetic_energy_and_motion": "S 92%; stretches Re–S"}, {"frequency_cm-1": 328, "symmetry": "E", "area_percent_of_strongest": null, "kinetic_energy_and_motion": "S 79%, Re 20%; stretches Re–S antisymmetrically"}, {"frequency_cm-1": 448, "symmetry": "T2", "area_percent_of_strongest": null, "kinetic_energy_and_motion": "S 88%; stretches Re–S"}, {"frequency_cm-1": 449, "symmetry": "A1", "area_percent_of_strongest": null, "kinetic_energy_and_motion": "S 99%; stretches Re–S symmetrically"}], "optical_modes_by_where_symmetry_allows_them": {"Raman": "3A1 + 3E", "Raman and infrared": "5T2", "neither Raman nor infrared": "3T1"}, "mean_electronic_permittivity": 15.3}, "structure": {"cell": {"a": 10.136}, "sites": [["Re", "16e", 0.0973, 0.0973, 0.0973], ["Te", "16e", 0.3723, 0.3723, 0.3723], ["S", "16e", 0.8716, 0.8716, 0.8716]], "relaxed_in": "r²SCAN", "starting_structure": "a measured one from the Crystallography Open Database"}, "ground_state": {"method": "r²SCAN", "program": "dft", "energy_above_hull_meV_per_atom": 0, "magnetic_order": "none"}, "notes_on_the_results": {"notes": ["In r²SCAN the crystal has almost no gap, so any laser would be in resonance. So the lines' areas are unsettled, and nothing that rests on them counts as a value.", "By the unsettled areas, the line of largest area, at 193 cm⁻¹ and of symmetry T2, has an efficiency of 3858 × 10⁻⁹ per cm and steradian, and 27% of the area of all the transverse lines. Together, they have 14109 × 10⁻⁹ per cm and steradian.", "With a least direct gap of only 0.78 eV in r²SCAN, the Raman strengths are rough, and in our test a gap of 1.2 eV gave ZnO the wrong strongest line. They grow fast as a gap narrows, so any error in the gap shows in them, and a laser of 2.33 eV that is near the real gap, or above it, gives other strengths, by resonance.", "The remaining notes are on the crystal's structure and ground state.", "In r²SCAN, a gap as narrow as this crystal's is often half the real one, or less."]}, "run_times": {"this_property": ["r²SCAN DFPT Γ-point phonons, permittivity and Born charges with their ground state (12 atoms, 6×6×6 k-mesh, further k-points of its own for the field's response): 97 s on 16 vCPUs (Intel Xeon).", "r²SCAN DFPT Raman tensors and χ⁽²⁾ with their ground state (12 atoms, 4×4×4 k-mesh, 6×6×6 k-mesh for the density and further k-points of its own for the field's response): 3.5 min on 16 vCPUs (Intel Xeon).", "Together these used 82 vCPU-minutes."]}}